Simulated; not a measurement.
{"formula": "LiCuSnO4", "space_group": "C2/m", "property": "band gap", "method": {"name": "HSE06, without phonons or spin–orbit coupling, but for the values that name the coupling", "program": "dft", "known_error": "In our tests on nine magnetic oxides of copper, HSE06's gap was always wider than the measured one, by 1.4 eV on average."}, "notes": ["Whether the gap is direct is judged in the zone of the magnetic cell, which is twice as large as the crystal's primitive cell and folds its bands.", "That is with the moments along c, and is only an estimate, since a magnet's band edges may be other states in the two methods.", "The remaining notes are on the crystal's structure and ground state.", "r²SCAN can choose the wrong magnetic order, or give one to a crystal that really has none."], "structure": {"cell": {"a": 10.493, "b": 6.161, "c": 5.781, "beta": 122.22}, "sites": [["Li", "4i", 0.3816, 0, 0.6246], ["Cu", "2a", 0, 0, 0], ["Cu", "2c", 0, 0, 0.5], ["Sn", "4e", 0.25, 0.25, 0], ["O", "4i", 0.2283, 0, 0.2216], ["O", "4i", 0.2808, 0, 0.8087], ["O", "8j", 0.0153, 0.208, 0.7458]], "relaxed_in": "r²SCAN", "starting_structure": "a calculated one, made by putting other elements into a structure from the Materials Project or the Crystallography Open Database and relaxing it with the learned potential PET-OMat"}, "values": {"band_gap_eV": 2.36, "gap_type": "indirect", "least_direct_gap_eV": 2.55, "band_gap_with_spin_orbit_eV": 2.36}, "ground_state": {"method": "r²SCAN", "program": "dft", "energy_above_hull_meV_per_atom": 61, "band_gap_eV": 0.89, "band_gap_with_spin_orbit_eV": 0.89, "magnetic_order": "antiferromagnetic"}, "notes_on_the_results": {"notes": ["Spin–orbit coupling doesn't change the gap in r²SCAN on this structure, and so is taken not to change HSE06's."]}, "run_times": {"this_property": ["HSE06 single point with band energies (28 atoms, 24 k-points, bands at 5 k-points, spin-polarised): 1.8 min on 16 vCPUs (AMD EPYC)."]}}